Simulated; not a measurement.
{"formula": "Rb3U3TiS8", "space_group": "R-3m", "property": "plasma frequency and Fermi velocity", "method": {"name": "r²SCAN+rVV10", "program": "The DFT code and BoltzTraP2 26.3.1", "known_error": "In our tests on 28 metals, its plasma frequencies missed the measured ones by 13% in the median and were mostly too high, most of all in the magnets Fe and FeSn, at 1.7 and 2.6 times the measured."}, "notes": ["BoltzTraP2 interpolated the bands from 165 irreducible k-points. The sums over the Fermi surface are at 300 K, without spin–orbit coupling. The plasma frequency is Drude's, unscreened. All electrons are taken to have one mean free path λ, which isn't calculated. Correlations that make electrons heavier are left out.", "In reality an actinide's 5f bands are much changed by spin–orbit coupling and by correlation, which are left out, so these figures are only a rough guide wherever those bands reach the Fermi level.", "These are the figures of the magnetic order that is given, and can change much with that order.", "The remaining notes are on the crystal's structure and ground state.", "A partly filled 5f shell has several states in r²SCAN, and a calculation can end in one that is up to 0.1 eV per atom above the lowest, with another gap and another ranking of the magnetic orders.", "The ground state's moments on uranium are the spins alone, without the orbital moments that spin–orbit coupling brings. The real moments on uranium, and their order, may be quite different, or they may vanish.", "r²SCAN puts the filled 5f levels of uranium too high and the empty ones too low, which can close a gap, and then makes its magnetic order unreliable.", "Without a U, r²SCAN+rVV10 can turn an insulating sulfide or selenide with moments into a metal, as r²SCAN did GaV₄S₈ in our tests, though most such metals had no gap in HSE06 either.", "r²SCAN+rVV10 can give a metal moments that are too large, or that the real one lacks, and can choose the wrong order."], "caution": "The crystal's structure or ground state is in some doubt; see the notes after the results.", "structure": {"cell": {"a": 7.96, "c": 23.199}, "sites": [["Rb", "9d", 0.5, 0, 0.5], ["U", "9e", 0.5, 0, 0], ["Ti", "3a", 0, 0, 0], ["S", "6c", 0, 0, 0.2678], ["S", "18h", 0.1584, 0.8416, 0.0612]], "relaxed_in": "r²SCAN+rVV10", "starting_structure": "a calculated one from the Alexandria database"}, "values": {"plasma_frequency_eV": 1.01, "rms_fermi_velocity_1e5_m_per_s": 1.94, "resistivity_times_mean_free_path_1e-16_ohm_m2": 99.6, "lowest_plasma_frequency_eV": 0.26, "highest_plasma_frequency_eV": 1.22, "resistivity_times_mean_free_path_along_best_axis_1e-16_ohm_m2": 69.1, "resistivity_times_mean_free_path_along_worst_axis_1e-16_ohm_m2": 860, "spin_polarisation_of_current_percent": 100}, "ground_state": {"method": "r²SCAN+rVV10", "program": "dft", "energy_above_hull_meV_per_atom": 33, "magnetic_order": "ferromagnetic", "kind_of_order_is_decided_in_this_method": false}, "notes_on_the_results": {"notes": ["The plasma frequency is 1.22 eV in the ab plane and 0.26 along c, with a root mean square of 1.01.", "The resistivity times λ is 69.1 × 10⁻¹⁶ Ω m² in the ab plane and 860 along c, with a harmonic mean of 99.6.", "The mean plasma frequency is 1.01 eV for the majority spin and 0.00 eV for the minority spin, which add in squares. In these sums the two spins have 0.29 and 0.00 states per eV and atom. With one relaxation time, the current's spin polarisation is 100%, in favour of the majority spin.", "The remaining notes are on the crystal's structure and ground state.", "The magnetic order is undecided, since the lowest states are too close to rank with confidence.", "The Ti ions lie on a symmetry axis and, by a rough count from the net moment, may have their d level partly filled, and no run started from a Jahn–Teller distortion that alternates from ion to ion. So r²SCAN+rVV10 could have missed a gap that needs such a distortion, or an order of the orbitals or charges."]}, "run_times": {"this_property": ["r²SCAN+rVV10 single point with band energies, 5 runs (15 atoms, 256 k-points, spin-polarised): from 63 s (bands at 28 k-points) to 2.0 min (bands at 320 k-points) on 16 vCPUs (Intel Xeon), summing to 7.2 min.", "BoltzTraP2, band interpolation and Boltzmann transport, 3 runs (15 atoms, 8 bands): from 2 s (28 irreducible k-points) to 3 s (72 irreducible k-points) on 4 vCPUs (Intel Xeon), summing to 7 s.", "Together these used 1.9 vCPU-hours."]}}